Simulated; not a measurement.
{"material": "amorphous Ge₄₄Sb₁₉Se₃₇", "family": "infrared chalcogenide glasses", "design": {"base": "Ge", "second": "Sb", "second_percent": 19, "third": "Se", "third_percent": 37, "fourth": null, "fourth_percent": 0}, "nominal_atomic_percent": {"Ge": 44.0, "Sb": 19.0, "Se": 37.0}, "method": "One cell of this glass, which learned potentials quenched from the melt and DFT then relaxed. One cell's values scatter about the glass's. The melts were cooled under a load, which was chosen to bring six trial glasses near their measured densities. So fast a quench leaves more disorder than a real glass has, and the composition may really crystallise or unmix. VASP then calculated the cells in r²SCAN+rVV10 at one k-point, without spin. A cell counts as relaxed if no force is over 0.15 eV/Å. A learned potential proposes how the ions follow a strain or a field, and directions in which it slides are pinned. That can leave one cell's modulus a fifth too high. The moduli are Voigt's averages, an upper bound. Neighbours are counted within 0.4 Å of the sum of their covalent radii but not across four-membered rings, and their means are over the atoms. The mean bond length averages each kind of bond's median. The formation energy is from the elements' crystals and molecules, whose runs had their own cutoff and k-meshes, with no correction. The electrons' responses are plain r²SCAN's. The spectrum is of independent electrons on a finer mesh, with the empty bands raised by HSE06's shift. Tauc's line is fitted where α is 100,000 to 400,000 per cm. The index is at 1550 nm, from that spectrum alone. The index leaves out the defects' absorption, below the Tauc gap or under 0.25 eV in r²SCAN. A nearly gapless cell's index can be a fifth from the others'.", "check_against_measurements": {"summary": "Against measurements on chalcogenide films and glasses, this method's mean error, and its root-mean-square error in a change, were: density 3% low and 4% (32 cases, and 1 with no value); Young's modulus 14% low and 20% (32 cases); index 7% high and 11% (18 cases); dielectric constant κ 4% high and 24% (8 cases, and 2 with no value); Tauc gap 22% low and 29% (27 cases). Over amorphous materials of all sorts, they were 1% high and 2% for 50 bond lengths, and 1% high and 13% for 53 coordination numbers. Between like materials the Tauc gap did no better than predicting no change. There were too few cases to judge dielectric constant κ. No formation energy or thermal conductivity was compared.", "properties": {"density": {"bar": "met", "least_change_taken_as_resolved": "10%"}, "Young's modulus": {"bar": "missed, with an error in a change of 20%, against a bar of 13% and 44% for predicting no change", "least_change_taken_as_resolved": "22%"}, "refractive index": {"bar": "missed, with an error in a change of 11%, against a bar of 3.5% and 22% for predicting no change", "least_change_taken_as_resolved": "13%"}, "mean bond length": {"bar": "missed, with an error in a change of 2.7% among films, against a bar of 2% and 22% for predicting no change", "least_change_taken_as_resolved": "4%"}, "mean coordination number": {"bar": "missed, with an error in a change of 13% (15% among films), against a bar of 10% and 69% for predicting no change", "least_change_taken_as_resolved": "17%"}}, "failed": {"Tauc gap, between like materials": "an error in a change of 29%, against a bar of 9% and 24% for predicting no change"}}, "doubts": ["Its gap in r²SCAN is under 0.25 eV on the spectrum's finer mesh, and defect levels often inflate such a cell's ε∞, which here is 14.2."], "atoms_in_the_cell": {"Ge": 45, "Sb": 20, "Se": 38}, "density_g_per_cm3": 5.102, "youngs_modulus_gpa": 31.924, "mean_coordination": 3.107, "mean_bond_length_angstrom": 2.551, "formation_energy_ev_per_atom": -0.036, "refractive_index": 3.973, "tauc_gap_ev": 0.627, "bulk_modulus_gpa": 22.623, "shear_modulus_gpa": 12.62, "electronic_dielectric_constant": 14.158, "hse06_gap_between_levels_at_gamma_ev": 0.763, "failures": [], "structure_from_the_learned_potential": {"cubic_cell_side_angstrom": 14.05, "positions_angstrom": {"Ge": [[13.521, 4.636, 7.501], [8.472, 2.803, 6.992], [6.798, 12.315, 13.027], [9.929, 10.663, 3.516], [4.569, 8.982, 1.066], [0.137, 10.629, 5.268], [4.16, 8.141, 12.786], [11.118, 4.302, 11.635], [3.542, 11.256, 0.815], [9.413, 5.481, 4.368], [2.215, 14.048, 6.757], [6.13, 8.534, 9.488], [5.246, 3.383, 3.76], [2.285, 11.792, 5.713], [11.833, 0.228, 11.46], [11.796, 9.962, 11.253], [10.972, 3.208, 13.853], [3.454, 0.876, 13.436], [12.482, 6.36, 11.093], [6.637, 7.739, 5.991], [0.905, 7.116, 10.958], [7.512, 10.322, 3.259], [0.059, 2.538, 10.563], [3.264, 13.185, 9.056], [0.724, 9.276, 13.618], [5.498, 5.36, 7.729], [6.01, 11.498, 10.78], [0.66, 1.326, 13.677], [1.72, 2.732, 1.822], [13.93, 11.541, 1.97], [12.752, 12.587, 5.24], [10.003, 4.857, 6.875], [3.386, 5.83, 3.01], [9.84, 5.213, 1.86], [11.092, 8.359, 0.705], [10.603, 12.296, 1.915], [4.976, 10.261, 7.255], [9.145, 13.621, 5.543], [6.985, 8.555, 1.561], [2.436, 2.07, 5.263], [10.557, 11.627, 5.647], [11.375, 8.793, 3.1], [8.775, 13.853, 1.743], [6.898, 12.73, 2.866], [13.481, 4.652, 4.172]], "Sb": [[6.423, 13.666, 5.297], [4.03, 5.265, 10.063], [6.015, 6.696, 11.557], [5.205, 13.25, 0.881], [6.597, 2.259, 12.696], [5.389, 4.795, 1.483], [3.596, 4.588, 5.548], [12.697, 13.691, 2.832], [3.636, 10.155, 11.047], [13.491, 9.412, 7.487], [10.68, 10.806, 13.677], [9.949, 1.337, 3.565], [14.014, 9.122, 3.087], [13.595, 0.132, 7.179], [8.284, 2.435, 10.385], [10.608, 9.716, 7.47], [8.639, 0.177, 13.129], [10.916, 11.776, 9.479], [7.429, 2.203, 4.609], [13.741, 11.913, 8.908]], "Se": [[4.734, 0.943, 11.431], [2.171, 6.789, 12.989], [0.771, 5.822, 5.928], [2.08, 12.378, 2.333], [10.626, 7.924, 10.886], [12.086, 4.386, 1.51], [5.739, 12.801, 8.749], [11.913, 3.365, 6.269], [2.42, 7.109, 9.131], [3.673, 3.39, 0.111], [3.693, 1.549, 3.199], [7.849, 10.114, 10.155], [7.578, 6.996, 8.091], [0.553, 3.608, 12.578], [7.465, 9.931, 5.714], [11.728, 2.495, 10.093], [11.039, 7.196, 4.828], [13.379, 11.521, 13.686], [1.156, 3.339, 8.621], [8.975, 4.9, 10.81], [7.117, 6.317, 4.152], [6.546, 2.937, 8.458], [8.773, 3.335, 0.78], [2.678, 11.927, 12.721], [0.311, 2.236, 4.18], [7.771, 10.221, 13.845], [1.263, 5.149, 2.144], [9.511, 0.708, 7.603], [3.249, 8.211, 2.911], [4.343, 7.724, 6.438], [12.162, 6.163, 8.653], [9.468, 6.761, 0.056], [11.991, 1.052, 13.846], [13.114, 7.445, 13.953], [0.3, 9.486, 11.082], [2.599, 10.895, 8.016], [4.38, 11.09, 4.933], [0.35, 0.25, 11.074]]}}, "structure_relaxed_by_dft": {"cubic_cell_side_angstrom": 14.15, "positions_angstrom": {"Ge": [[13.571, 4.834, 7.679], [8.542, 2.884, 6.884], [6.842, 12.303, 13.048], [10.015, 10.756, 3.499], [4.611, 9.097, 1.028], [0.176, 10.836, 5.216], [4.34, 8.186, 12.861], [11.099, 4.33, 11.622], [3.494, 11.324, 0.741], [9.588, 5.594, 4.508], [2.229, 0.09, 6.829], [6.219, 8.457, 9.774], [5.198, 3.544, 3.907], [2.307, 11.981, 5.776], [12.037, 0.104, 11.552], [11.632, 9.856, 11.133], [10.921, 3.242, 13.883], [3.442, 0.773, 13.642], [12.507, 6.523, 11.421], [6.706, 7.762, 6.049], [1.066, 6.741, 10.904], [7.591, 10.355, 3.26], [14.136, 2.637, 10.718], [3.334, 13.372, 9.096], [0.764, 9.131, 13.571], [5.654, 5.228, 7.9], [6.038, 11.592, 10.739], [0.462, 1.365, 13.772], [1.752, 2.741, 1.858], [14.013, 11.731, 1.816], [12.858, 12.787, 5.197], [10.048, 4.975, 7.044], [3.414, 5.919, 3.131], [9.987, 5.175, 2.009], [11.287, 8.391, 0.753], [10.636, 12.402, 1.855], [5.01, 10.331, 7.087], [9.163, 13.728, 5.524], [7.044, 8.683, 1.483], [2.378, 2.217, 5.433], [10.668, 11.775, 5.641], [11.534, 8.917, 3.114], [8.772, 13.949, 1.747], [6.932, 12.767, 2.887], [13.603, 4.683, 4.18]], "Sb": [[6.416, 13.715, 5.336], [4.3, 5.246, 10.28], [6.289, 6.626, 11.846], [5.281, 13.2, 0.838], [6.536, 2.32, 12.7], [5.35, 4.842, 1.547], [3.473, 4.806, 5.779], [12.741, 13.85, 2.756], [3.743, 10.073, 10.995], [13.678, 9.546, 7.439], [10.964, 10.837, 13.747], [9.964, 1.351, 3.544], [0.034, 9.353, 3.014], [13.666, 0.139, 7.257], [8.199, 2.156, 10.374], [10.765, 9.758, 7.403], [8.565, 0.224, 13.242], [10.962, 11.831, 9.399], [7.394, 2.153, 4.584], [13.853, 11.99, 8.984]], "Se": [[4.646, 0.96, 11.564], [2.295, 6.911, 13.091], [0.786, 5.896, 5.984], [2.042, 12.624, 2.153], [10.36, 7.908, 11.165], [12.146, 4.194, 1.569], [5.856, 13.083, 8.836], [11.972, 3.484, 6.53], [2.871, 7.223, 9.327], [3.647, 3.364, 0.211], [3.63, 1.702, 3.336], [7.886, 10.188, 10.16], [7.625, 6.978, 8.183], [0.33, 3.706, 12.776], [7.535, 9.979, 5.726], [11.776, 2.375, 10.235], [11.279, 7.31, 4.848], [13.524, 11.64, 13.612], [1.117, 3.538, 8.828], [8.947, 4.616, 10.584], [7.276, 6.44, 4.156], [6.564, 2.858, 8.365], [8.769, 3.406, 0.873], [2.687, 11.877, 12.693], [0.207, 2.285, 4.424], [7.939, 10.263, 13.853], [1.295, 5.154, 2.28], [9.641, 0.819, 7.519], [3.423, 8.296, 2.981], [4.408, 7.826, 6.444], [12.321, 6.427, 8.824], [9.612, 6.76, 0.22], [11.934, 1.022, 13.891], [13.287, 7.337, 0.112], [14.143, 9.217, 11.082], [2.65, 11.123, 8.059], [4.335, 11.209, 4.828], [0.489, 0.371, 11.228]]}}, "run_times": ["melt and quench on a learned NEP in LAMMPS, and an anneal on PET-MAD-S 1.6, 6 runs (97 to 103 atoms): 822 to 1,546 s each on 4 vCPUs (AMD EPYC, Intel Xeon).", "r²SCAN+rVV10 relaxation in VASP, 6 runs (97 to 103 atoms): 530 to 1,042 s each on 16 vCPUs (AMD EPYC, Intel Xeon).", "r²SCAN response to a field in VASP, with no result, 3 runs: 70 to 5,368 s each on 16 vCPUs (AMD EPYC, Intel Xeon).", "r²SCAN+rVV10 elastic constants in VASP, 5 runs (97 to 103 atoms): 840 to 1,307 s each on 16 vCPUs (AMD EPYC, Intel Xeon).", "HSE06 levels in VASP, 4 runs (97 to 103 atoms): 206 to 257 s each on 16 vCPUs (AMD EPYC).", "r²SCAN optical spectrum in VASP, 4 runs (97 to 103 atoms): 292 to 614 s each on 16 vCPUs (AMD EPYC, Intel Xeon).", "r²SCAN response to a field in VASP (103 atoms): 1,457 s on 16 vCPUs (Intel Xeon).", "r²SCAN+rVV10 force constants in VASP (103 atoms): 703 s on 16 vCPUs (AMD EPYC).", "r²SCAN+rVV10 elastic constants in VASP, with no result: 267 s on 16 vCPUs (AMD EPYC)."]}